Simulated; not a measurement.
{"formula": "Ca2Hf7O16", "space_group": "R-3", "property": "elastic stiffness", "method": {"name": "r²SCAN, from the stresses under strains of about 1% with the atoms relaxed, at 0 K", "program": "dft", "known_error": "In our tests of r²SCAN on semiconductors and insulators without moments, the bulk modulus was typically 6% from the measured one (167 crystals), and the shear modulus 4%, mostly too high (57)."}, "notes": ["The constants are the independent ones, in Voigt's notation, with x along a and y in the plane of a and b.", "The first three moduli are a polycrystal's, as Hill's means of Reuss's and Voigt's bounds, and they give the sound speeds and the Debye temperature. The hydrostatic bulk modulus is a single crystal's, in the limit of zero pressure. The minimum conductivity is Cahill's estimate of what vibrations alone would carry in the same solid fully disordered, at high temperature, and isn't the crystal's.", "An elastically stable crystal can still have unstable vibrations.", "The values leave out spin–orbit coupling.", "The remaining notes are on the crystal's structure and ground state.", "The gap in r²SCAN is typically 20 to 30% too narrow, by our tests."], "structure": {"cell": {"a": 6.327, "c": 26.355}, "sites": [["Ca", "6c", 0, 0, 0.3333], ["Hf", "3a", 0, 0, 0], ["Hf", "18f", 0.0016, 0.3725, 0.8859], ["O", "6c", 0, 0, 0.238], ["O", "6c", 0, 0, 0.4263], ["O", "18f", 0.0077, 0.2882, 0.9596], ["O", "18f", 0.0135, 0.2877, 0.1361]], "relaxed_in": "r²SCAN", "starting_structure": "a calculated one from the Materials Project"}, "values": {"bulk_modulus_GPa": 195, "shear_modulus_GPa": 98.8, "young_modulus_GPa": 254, "poisson_ratio": 0.28, "elastically_stable": true, "elastic_constants_GPa": {"C11": 327, "C12": 135, "C13": 127, "C33": 322, "C44": 107, "C14": 0.5, "C15": 22.7}, "density_g_per_cm3": 8.64, "hydrostatic_bulk_modulus_GPa": 195, "bulk_modulus_bounds_GPa": [195, 195], "shear_modulus_bounds_GPa": [96.7, 101], "universal_anisotropy_index": 0.22, "bulk_over_shear_modulus": 1.97, "young_moduli_along_x_y_z_GPa": [242, 242, 252], "linear_compressibilities_along_x_y_z_per_TPa": [1.67, 1.67, 1.79], "longitudinal_sound_speed_km_per_s": 6.15, "transverse_sound_speed_km_per_s": 3.38, "mean_sound_speed_km_per_s": 3.77, "debye_temperature_K": 488, "minimum_lattice_thermal_conductivity_W_per_m_K": 1.4}, "measured": ["Measured: density 8.346 g/cm³ (powder)."], "ground_state": {"method": "r²SCAN", "program": "dft", "energy_above_hull_meV_per_atom": 3, "magnetic_order": "none"}, "run_times": {"this_property": ["r²SCAN relaxation in a fixed cell for the elastic constants, 5 runs (25 atoms, 81 k-points): from 24 s (4 steps) to 2.9 min (7 steps) on 16 vCPUs (AMD EPYC), summing to 8.3 min."]}}